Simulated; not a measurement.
{"formula": "ZrV2O6", "space_group": "Cm", "property": "a calculation that gave no result", "of": {"calculation": "a slab", "settings": {"faces": 3, "most_electrons": 3000, "hybrid_electrons": 1650, "states": true, "thickness": 12, "hybrid": true}, "face": "(1 0 0)", "cut": "2 of 2"}, "method": {"name": "a slab, for the crystal as relaxed in r²SCAN+U (U = 1 eV on V)", "program": "dft"}, "notes": ["The remaining notes are on the crystal's structure and ground state.", "r²SCAN+U can choose the wrong magnetic order, or give one to a crystal that really has none.", "A U can give moments to a compound with one d electron that really has none, as it does the metal SrVO₃, and VO₂, whose ions really pair."], "caution": "Some of these results are doubtful; see the notes after them.", "structure": {"cell": {"a": 9.677, "b": 3.642, "c": 6.553, "beta": 118.35}, "sites": [["Zr", "2a", 0, 0, 0], ["V", "2a", 0.165, 0, 0.6087], ["V", "2a", 0.8012, 0, 0.3581], ["O", "2a", 0.0132, 0, 0.6849], ["O", "2a", 0.2367, 0, 0.3525], ["O", "2a", 0.3469, 0, 0.8836], ["O", "2a", 0.6303, 0, 0.0659], ["O", "2a", 0.7109, 0, 0.5765], ["O", "2a", 0.9512, 0, 0.278]], "relaxed_in": "r²SCAN+U (U = 1 eV on V)", "starting_structure": "a calculated one from the Alexandria database"}, "ground_state": {"method": "r²SCAN+U", "program": "dft", "energy_above_hull_meV_per_atom": 63, "magnetic_order": "antiferromagnetic"}, "notes_on_the_results": {"notes": ["Those differ slightly, which adds to the error of any difference between the runs, and can by itself fail a check.", "The slab of (1 0 0) gave no values. A run needed more time or memory than it was given."]}, "run_times": {"this_calculation": ["The learned potential PET-OMat, first guess at the structure, which DFT may not use (18 atoms): 7 s on 4 vCPUs (AMD EPYC).", "The learned potential PET-OMat, screening and relaxations of candidate slabs, 7 runs: from 86 s (at most 96 atoms, 1 face) to 7.8 min (at most 96 atoms, 14 faces) on 16 vCPUs, summing to 23 min.", "r²SCAN+U single point (90 atoms, 9 k-points, spin-polarised, cell with vacuum): 29 min on 16 vCPUs (AMD EPYC).", "r²SCAN+U single point (144 atoms, 6 k-points, spin-polarised, cell with vacuum): 39 min on 32 vCPUs (AMD EPYC).", "r²SCAN+U single point, 14 runs (spin-polarised): from 13 s (18 atoms, 60 k-points) to 22 min (90 atoms, 64 k-points, cell with vacuum) on 16 vCPUs (AMD EPYC), summing to 84 min.", "r²SCAN+U single point, 2 runs (spin-polarised, cell with vacuum): 25 min (108 atoms, 56 k-points) and 33 min (144 atoms, 40 k-points) on 32 vCPUs (AMD EPYC).", "r²SCAN+U relaxation in a fixed cell, 6 runs (spin-polarised): from 31 s (18 atoms, 63 k-points, 8 steps) to 23 min (90 atoms, 25 k-points, cell with vacuum, 11 steps) on 16 vCPUs (AMD EPYC), summing to 66 min.", "r²SCAN+U single point, with its SCF unconverged, 2 runs (90 atoms, 9 k-points, spin-polarised, cell with vacuum): 39 to 65 min each on 16 vCPUs (AMD EPYC).", "r²SCAN+U single point, with its SCF unconverged (144 atoms, 6 k-points, spin-polarised, cell with vacuum): 60 min on 32 vCPUs (AMD EPYC).", "r²SCAN+U single point, unfinished, 2 runs (90 atoms, 9 k-points, spin-polarised, cell with vacuum): 5.0 h each on 32 vCPUs (AMD EPYC).", "r²SCAN+U single point, out of memory (144 atoms, 6 k-points, spin-polarised, cell with vacuum): 12 s on 32 vCPUs (Intel Xeon).", "r²SCAN+U single point with band energies (18 atoms, 36 k-points, bands at 1 k-point, spin-polarised): 20 s on 4 vCPUs (AMD EPYC).", "HSE06 single point with band energies (18 atoms, 36 k-points, bands at 4 k-points, spin-polarised): 73 s on 16 vCPUs (AMD EPYC).", "Together these used 486 vCPU-hours."]}}